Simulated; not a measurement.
{"formula": "Ba2SmSbO6", "space_group": "Fm-3m", "property": "Seebeck coefficient against doping and temperature", "of": {"carriers": "electrons"}, "method": {"name": "Boltzmann equation at a constant relaxation time, on r²SCAN's bands with spin–orbit coupling", "program": "VASP 6.6.1 and BoltzTraP2 26.3.1", "known_error": "In our only tests with gaps over 1 eV in r²SCAN, on three oxides and TiCoSb, whose gaps reach 2.2 eV, it fell short of all 14 measured coefficients, typically by a third."}, "notes": ["The bands are VASP's, with its own PAW files, since our DFT code can't give spin–orbit coupling with the PAW files that we made to hold 4f in the core. So their gap without the coupling can differ from the ground state's.", "BoltzTraP2 interpolated the bands from 65 k-points that symmetry leaves distinct, and misses further points near the edges by about 1 meV.", "Each mass is that of one parabolic band with as many electrons and the same conductivity or Seebeck coefficient.", "While one sign of carrier conducts, the coefficient depends on how the relaxation time changes with energy, and not on its length. The second set of values has scattering in proportion to the density of states, which in doped crystals missed measurements by more, nearly always falling short, and sometimes had the wrong sign.", "Doping only moves the Fermi level in the static crystal's bands, which is crude at 10²¹ per cm³. Phonon drag and polarons are left out, and whether the crystal can be so doped or so heated isn't calculated.", "The remaining notes are on the crystal's structure and ground state.", "Sm is calculated as trivalent, with its 4f electrons held in the core, so their moment and levels are left out. Its PAW file is pslibrary's, regenerated with an added f projector that was set by agreement with VASP.", "Sm's empty 4f level may really lie below the conduction band, and narrow the gap.", "The gap in r²SCAN is usually too narrow, unless a real 4f level lies inside it.", "The ground state's values with spin–orbit coupling are our DFT code's without it, plus the changes that VASP finds in r²SCAN, since our DFT code can't add it with our PAW files that hold 4f electrons in the core."], "structure": {"cell": {"a": 8.537}, "sites": [["Ba", "8c", 0.25, 0.25, 0.25], ["Sm", "4a", 0, 0, 0], ["Sb", "4b", 0.5, 0.5, 0.5], ["O", "24e", 0.267, 0, 0]], "relaxed_in": "r²SCAN", "starting_structure": "a measured one from the Crystallography Open Database"}, "values": {"net_doping_per_cm3": [1e+18, 1e+19, 1e+20, 1e+21], "seebeck_coefficient_microvolt_per_K": {"300 K": [-380, -194, -97, -43], "600 K": [-518, -328, -181, -82], "900 K": [-618, -423, -248, -116]}, "seebeck_coefficient_with_scattering_by_density_of_states_microvolt_per_K": {"300 K": [-322, -140, -4, -10], "600 K": [-413, -220, -61, -22], "900 K": [-484, -288, -115, -34]}, "conductivity_over_relaxation_time_1e18_per_ohm_m_s": {"300 K": [0.069, 0.68, 6.2, 50], "600 K": [0.064, 0.63, 5.9, 48], "900 K": [0.057, 0.57, 5.5, 46]}, "fermi_level_above_the_conduction_band_bottom_eV": {"300 K": [-0.05, 0.02, 0.16, 0.39], "600 K": [-0.16, -0.04, 0.12, 0.38], "900 K": [-0.31, -0.13, 0.07, 0.35]}, "conductivity_mass_in_electron_masses": {"300 K": [0.41, 0.41, 0.46, 0.57], "600 K": [0.44, 0.45, 0.48, 0.59], "900 K": [0.49, 0.49, 0.52, 0.62]}, "seebeck_mass_in_electron_masses": {"300 K": [0.41, 0.42, 0.75, 1.5], "600 K": [0.61, 0.63, 0.87, 1.4], "900 K": [0.88, 0.89, 1.0, 1.4]}, "highest_power_factor_over_relaxation_time_1e10_W_per_m_K2_s": {"300 K": 9.4, "600 K": 33, "900 K": 61}, "doping_at_that_power_factor_per_cm3": {"300 K": 1e+21, "600 K": 1e+21, "900 K": 1e+21}, "seebeck_coefficient_at_that_power_factor_microvolt_per_K": {"300 K": -43, "600 K": -82, "900 K": -116}, "with_a_coefficient_of_at_least_100_microvolt_per_K": {"highest_power_factor_over_relaxation_time_1e10_W_per_m_K2_s": {"300 K": 4.9, "600 K": 32}, "doping_at_that_power_factor_per_cm3": {"300 K": 8e+19, "600 K": 6e+20}, "seebeck_coefficient_at_that_power_factor_microvolt_per_K": {"300 K": -100, "600 K": -101}}, "gap_of_these_bands_eV": 4.77}, "ground_state": {"method": "r²SCAN", "program": "our DFT code", "energy_above_hull_meV_per_atom": 0, "magnetic_order_without_4f_moments": "none"}, "notes_on_the_results": {"notes": ["The bands have a gap of 4.77 eV, against a gap of 4.78 eV without spin–orbit coupling. The 4f electrons of Sm are held in the core. That leaves out their moments, which would scatter the carriers, and their levels, which may lie in the gap and trap them.", "Within 0.3 eV of their bottom, the conduction bands have minima at Γ (one valley) and at X (3 valleys, 0.16 eV higher). Valleys with a barrier of under 15 meV between them count as one.", "The highest power factor is sought among the dopings of 10¹⁷ to 10²¹ per cm³ that give the coefficient the carriers' own sign, and leave the Fermi level within 0.5 eV of the gap. At 300, 600 and 900 K it is still rising at one of those limits. At 300 and 600 K its coefficient is under 100 μV/K in size, so the carriers' own conduction of heat would leave a poor thermoelectric."]}, "run_times": {"this_property": ["VASP, r²SCAN single point, 2 runs (10 atoms): 34 s (3×3×3 k-mesh, light settings) and 61 s (5×5×5 k-mesh) on 4 vCPUs (Intel Xeon).", "VASP, r²SCAN single point with band energies (10 atoms, 4×4×4 k-mesh, bands at 34 k-points): 4.2 min on 4 vCPUs (AMD EPYC).", "VASP, r²SCAN+SOC single point with band energies, 3 runs (10 atoms, 4×4×4 k-mesh): from 5.2 min (bands at 16 k-points) to 29 min (bands at 10 k-points) on 16 vCPUs, summing to 42 min.", "BoltzTraP2, band interpolation and Boltzmann transport (10 atoms, 30 bands, 65 irreducible k-points): 10 s on 4 vCPUs (Intel Xeon).", "BoltzTraP2, band interpolation and search for valleys (10 atoms, 30 bands, 65 irreducible k-points): 3 s on 4 vCPUs (Intel Xeon).", "Together these used 12 vCPU-hours."]}}